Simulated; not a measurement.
{"title": "Selective deposition: the packing of a layer of PhNMe₂ [N,N-dimethylaniline] on bare Mo(110)", "series": [{"series": "Selective deposition: a layer of PhNMe₂ [N,N-dimethylaniline] on each surface", "what_changes": "the surface"}, {"series": "Selective deposition: a layer of each inhibitor on bare Mo(110)", "what_changes": "the inhibitor"}], "layer": "a layer of C₈H₁₀N from PhNMe₂, held by C–Mo and N–Mo bonds", "equation": "PhNMe₂ → C₈H₁₀N* + ½ H₂", "notation": "A star marks what is bound to the surface.", "method": {"slab": "The slab was cut from the bulk crystal, with 4 atomic layers. The lowest 2 are held at the bulk's places. Its pattern was then repeated in a wider cell. For this record DFT relaxed all but the 44 held atoms of the slab's 88 (Mo₈₈), in a periodic cell of 12.96 by 13.34 Å at 117° (1.54 nm²) that is 25 Å high.", "dft": "Plane-wave PAW DFT, with a cutoff of 510 eV (around which the plane waves fade out), a 2×2 mesh of k-points shifted from Γ by 0.5 and 0.5 of a step, Gaussian smearing of 0.2 eV and a dipole correction. Each gas is one molecule in a box, at the same cutoff. Structures were converged on r²SCAN+rVV10's own forces, nearly always to 0.04 eV/Å, and to 0.1 unless a doubt says otherwise, by our optimiser, in which a learned potential only chooses the next point. Each energy is then a single point with a search for lower electronic states, magnetic ones included. The values in optB88-vdW, rev-vdW-DF2 and RPBE are such single points on r²SCAN+rVV10's structures, and not those methods' own minima or saddles. RPBE has no dispersion term, so can put a state that dispersion binds, as it does a large adsorbed molecule, far too high.", "form": "Its form is the product of a first reaction on the clean face: scission of one of its C–H bonds. Our rule on r²SCAN+rVV10's rates picked it as the likeliest to last, of the forms that were calculated. The hydrogen that it leaves on the face is taken to go as H₂, with no barrier calculated. The fragment may well go on to lose more, which this layer leaves out.", "search": "Molecules were added one at a time, from 405 starts in all, which the potential PET-MAD (PET-MAD-S 1.6, learned from r²SCAN without spin), with D3(BJ) added, relaxed and ranked. The molecules could change their sites, and evenly spaced starts were tried too. The best were also annealed from 450 K with a second learned potential. At each listed coverage DFT took a few steps from the best few of each search, and relaxed the lowest. A lower packing may exist."}, "known_errors": ["This method's transition states missed our check against measurements: r²SCAN+rVV10 put 18 of 19, mostly of small molecules on silicon and metals, lower against the gas than experiments do, and was off by 0.38 eV on average (76% of their mean size, or 3.7 decades in a rate at 250 °C), and rev-vdW-DF2 by 0.30 eV (59%). A second check judged r²SCAN+rVV10's mean errors by pass marks that we fixed beforehand. Its measurements are mostly of small molecules, and its desorptions mostly of weakly bound ones, near 200 K. The 55 free-energy barriers to desorption from metals were 22% off, mostly too high, which passes, but is no better than guessing one value for all (rev-vdW-DF2 was 30% off, mostly too low, and misses). Without Au and Ag r²SCAN+rVV10's error is 32%, which would miss. The 31 on bare oxides and graphite were 18% off, which passes (rev-vdW-DF2 was 29% off, and misses). The 20 prefactors of desorption were 1.5 decades off, mostly too high, which only just passes, but is no better than guessing one value for all. The 16 free-energy barriers to a first reaction on metals were 26% off, mostly too low, which misses (rev-vdW-DF2 was 26% off, mostly too low, and misses). The 14 free-energy barriers to a layer's decomposition on metals were 51% off, mostly too high, which misses, and is no better than guessing one value for all (rev-vdW-DF2 was 50% off, and misses). The worst was four times too high, in a perfect layer that left its fragments no free site, and 3 more layers gave no value. The 10 chances that a precursor reacts at a collision were 4.2 decades off, too high in 8, which misses, and is no better than guessing one value for all (rev-vdW-DF2 was 4.0 decades off, too high in 8, and misses). About half of those references are our estimates from the dose that saturates a face, whereas the calculation is for its best site. The 12 chances that H₂ or CH₄ reacts at a collision with a metal were 1.6 decades off, too high in 12, which passes (rev-vdW-DF2 was 1.0 decades off, too high in 10, and passes). The 43 full layers' densities were 27% off, which misses. On metals the outcome was right for 42 of 43 molecules that react on heating, and 18 of 27 that leave whole, which misses. Another 5 of its slowest cases hadn't ended. No rate was checked for a precursor of Mo, Ru or Hf, on a native oxide, or for any precursor on a layer.", "Of 30 random early layers that were searched again, twice as hard and from another seed, 28 (nine on conductors) were compared in r²SCAN+rVV10, as the other two had since been given another form. The full layer's count changed in 10 (36%), by one molecule in seven and by two in three, so its density is rough. At the same coverage the mean energy of adding moved by 0.05 eV on average (4% of its mean size), either way. The first molecule's moved by over 0.1 eV in five, and by 0.69 eV (32%) at most.", "Every molecule takes one form, that of the first on the clean face, and counts only if it lies about as close to the face as that. Later reactions, such as further bonds to the face or cross-links, are left out, as are the barriers to adding each molecule. The cell holds a whole number of molecules, so the density comes in steps of 0.65 per nm². A real layer has disorder and gaps that so small a cell can't show.", "Energies are electronic ones, extrapolated to no smearing, with no zero-point, thermal or entropy terms and no spin–orbit coupling. They hold for this slab and coverage, and the slab's size wasn't varied for this case.", "These are calculated steps on ideal slabs, and no forecast of whether or where a film grows, even where the methods agree. A rule that we built on such steps called 22 of 50 published cases of selective deposition rightly (44%), where always saying “no selectivity” gets 25."], "doubts": ["Some of these results are doubtful; see the notes after them."], "coverages": {"about": "An energy of adding is the equation's, for each molecule that was added since the row before, and is negative where that is favourable. Heights are those of each molecule's top atom above the clean face's four highest heavy atoms. The hidden share and the widest opening (a circle's diameter) are of the molecules' van der Waals spheres, seen from straight above. The spacing is the mean distance to the nearest molecule's foot. Charges are Bader's, for each molecule's largest fragment. All but the energies are r²SCAN+rVV10's.", "in_order": [{"molecules": 0, "per_nm2": 0.0, "dipole_e_Å": 0.1, "work_function_eV": 4.76}, {"molecules": 1, "per_nm2": 0.7, "energy_of_adding_eV": {"r²SCAN+rVV10": -3.55, "rev-vdW-DF2": -3.26, "optB88-vdW": -2.99, "RPBE": -0.94}, "bonds_to_the_face": {"C–Mo": {"for_each_molecule": 12.0, "mean_Å": 2.45}, "N–Mo": {"for_each_molecule": 1.0, "mean_Å": 2.21}}, "heights_Å": [4.3], "spacing_Å": 13.0, "hidden_share": 0.32, "widest_opening_Å": 7.6, "charge_e": -1.4, "dipole_e_Å": 0.91, "work_function_eV": 3.81}, {"molecules": 2, "per_nm2": 1.3, "bonds_to_the_face": {"C–Mo": {"for_each_molecule": 12.0, "mean_Å": 2.44}, "N–Mo": {"for_each_molecule": 1.0, "mean_Å": 2.21}}, "heights_Å": [4.3, 4.3], "spacing_Å": 6.7, "hidden_share": 0.64, "widest_opening_Å": 3.6, "charge_e": -1.53, "dipole_e_Å": 1.47, "work_function_eV": 3.13}, {"molecules": 3, "per_nm2": 2.0, "is": "the full layer", "bonds_to_the_face": {"C–Mo": {"for_each_molecule": 12.0, "mean_Å": 2.43}, "N–Mo": {"for_each_molecule": 1.0, "mean_Å": 2.24}}, "heights_Å": [4.2, 4.3, 4.5], "spacing_Å": 6.4, "hidden_share": 0.91, "widest_opening_Å": 1.5, "charge_e": -1.69, "dipole_e_Å": 1.81, "work_function_eV": 2.7}, {"molecules": 4, "per_nm2": 2.6, "is": "one more than the full layer", "bonds_to_the_face": {"C–Mo": {"for_each_molecule": 9.5, "mean_Å": 2.43}, "N–Mo": {"for_each_molecule": 0.8, "mean_Å": 2.22}}, "heights_Å": [4.3, 4.3, 4.4, 7.8], "spacing_Å": 4.9, "hidden_share": 0.98, "widest_opening_Å": 0.7, "charge_e": -1.4, "dipole_e_Å": 1.63, "work_function_eV": 2.92}]}, "full_layer": {"criterion": "By our own criterion the layer is full once further molecules would each gain over 2.0 eV less than the first, on average. That is, roughly and within bounds of our own, how much more weakly a molecule could bind and still be taken up and stay at 200 °C.", "molecules": 3, "per_nm2": 2.0, "count_by_each_method_among_the_listed_coverages": {"r²SCAN+rVV10": 3, "rev-vdW-DF2": 3, "optB88-vdW": 3, "RPBE": 3}}, "values": [{"quantity": "the energy of adding the first molecule", "eV": {"r²SCAN+rVV10": -3.55, "rev-vdW-DF2": -3.26, "optB88-vdW": -2.99, "RPBE": -0.94}, "agreement": "The slab's 3 methods with dispersion agree on the sign, and span 0.56 eV, or 16% of r²SCAN+rVV10's value. RPBE, without dispersion, has the same sign as r²SCAN+rVV10."}, {"quantity": "the mean energy of adding a molecule, up to the full layer", "eV": {"r²SCAN+rVV10": -3.11, "rev-vdW-DF2": -2.81, "optB88-vdW": -2.57, "RPBE": -0.28}, "agreement": "The slab's 3 methods with dispersion agree on the sign, and span 0.54 eV, or 17% of r²SCAN+rVV10's value. RPBE, without dispersion, has the same sign as r²SCAN+rVV10."}], "notes": ["On a 3×3 mesh of k-points, r²SCAN+rVV10 moves the first molecule's energy by -0.01 eV (0%).", "On a 3×3 mesh of k-points, r²SCAN+rVV10 moves the full layer's mean energy by +0.00 eV (0%).", "optB88-vdW's values are less sure, since the program warned of the cell with 4 molecules (density in vacuum).", "rev-vdW-DF2's values are less sure, since the program warned of the cell with 4 molecules (density in vacuum).", "RPBE's values are less sure, since the program warned of the cell with 4 molecules (density in vacuum)."], "structure": {"about": "The full layer as r²SCAN+rVV10 relaxed it, in Å, without the hydrogens on carbon. The vacuum lies along +z.", "cell_in_the_plane": [[12.96, 0.0], [-6.1, 11.86]], "molecules": ["C -3.46 5.32 14.44; N -3.89 6.69 14.82; C -4.74 6.75 16.02; C -2.93 7.74 14.70; C -3.44 9.11 14.85; C -2.46 10.17 14.86; C -1.04 9.92 14.84; C -0.60 8.54 14.59; C -1.53 7.45 14.82", "C 11.02 -2.34 14.49; N 10.52 -0.97 14.81; C 9.50 -0.95 15.86; C 11.44 0.12 14.75; C 10.88 1.47 14.86; C 11.81 2.57 14.86; C 13.25 2.40 14.91; C 13.74 1.04 14.70; C 12.85 -0.10 14.85", "C 6.71 1.35 14.64; N 5.31 1.65 14.96; C 4.89 1.18 16.29; C 4.85 3.01 14.69; C 3.40 3.26 14.85; C 2.95 4.64 14.83; C 3.85 5.75 14.84; C 5.25 5.44 14.55; C 5.78 4.10 14.80"], "atoms_of_the_face_that_they_are_bonded_to": "Mo 6.13 6.50 12.55; Mo 4.15 11.32 12.63; Mo 3.85 8.63 12.62; Mo 3.43 5.94 12.69; Mo 7.94 1.68 12.62; Mo 1.17 8.14 12.62; Mo 5.74 3.86 12.63; Mo 5.34 1.09 12.76; Mo -1.13 10.29 12.71; Mo -1.47 7.52 12.63; Mo -1.89 4.86 12.61; Mo 3.05 3.25 12.71; Mo -3.76 9.66 12.69; Mo 8.73 6.99 12.66; Mo 8.43 4.30 12.59; Mo 0.36 2.68 12.76; Mo 0.03 -0.03 12.65; Mo 6.46 9.17 12.62; Mo 10.68 2.10 12.68"}, "notes_on_the_results": {"doubts": ["The program warned of the cell with 4 molecules (density in vacuum)."]}, "run_times": ["search for a layer's packing with the learned potential PET-MAD and D3(BJ), 4 runs (107 to 164 atoms): 256 to 650 s each on 32 vCPUs (AMD EPYC).", "r²SCAN+rVV10 relaxation, with the learned potential PET-MAD choosing the steps, 3 runs (88 to 126 atoms): 90 to 224 s each on 16 vCPUs (AMD EPYC).", "r²SCAN+rVV10 single point, with a search for lower electronic states, 8 runs (88 to 164 atoms): 691 to 1,871 s each on 16 vCPUs (AMD EPYC, Intel Xeon).", "anneals by molecular dynamics, and relaxations with a learned potential, and not DFT, 4 runs (107 to 164 atoms): 41 to 96 s each on one shared H100.", "r²SCAN+rVV10 start of a relaxation, with the learned potential PET-MAD choosing the steps, 20 runs (107 to 164 atoms): 173 to 1,055 s each on 16 vCPUs (AMD EPYC, Intel Xeon).", "r²SCAN+rVV10 relaxation of a molecule in the DFT code, with the learned potential PET-MAD choosing the steps, 2 runs (2 to 20 atoms): 13 to 70 s each on 8 vCPUs (AMD EPYC, Intel Xeon).", "r²SCAN+rVV10 single point of a molecule in the DFT code, with a search for lower electronic states, 2 runs (2 to 20 atoms): 14 to 108 s each on 8 vCPUs (AMD EPYC, Intel Xeon).", "search for a layer's weakest molecule with the learned potential PET-MAD and D3(BJ) (145 atoms): 30 s on 16 vCPUs (AMD EPYC).", "rev-vdW-DF2 single point, with a search for lower electronic states, 6 runs (88 to 164 atoms): 349 to 1,384 s each on 16 vCPUs (AMD EPYC, Intel Xeon).", "optB88-vdW single point, with a search for lower electronic states, 6 runs (88 to 164 atoms): 452 to 1,741 s each on 16 vCPUs (AMD EPYC, Intel Xeon).", "RPBE single point, with a search for lower electronic states, 6 runs (88 to 164 atoms): 363 to 1,490 s each on 16 vCPUs (AMD EPYC, Intel Xeon).", "rev-vdW-DF2 single point of a molecule in the DFT code, with a search for lower electronic states, 2 runs (2 to 20 atoms): 14 to 26 s each on 8 vCPUs (AMD EPYC).", "optB88-vdW single point of a molecule in the DFT code, with a search for lower electronic states, 2 runs (2 to 20 atoms): 14 to 25 s each on 8 vCPUs (AMD EPYC).", "RPBE single point of a molecule in the DFT code, with a search for lower electronic states, 2 runs (2 to 20 atoms): 7 to 13 s each on 8 vCPUs (AMD EPYC).", "r²SCAN+rVV10 single point, with a search for lower electronic states, 2 runs (107 to 145 atoms): 557 to 1,470 s each on 32 vCPUs (AMD EPYC, Intel Xeon)."]}